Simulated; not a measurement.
{"formula": "NbAgAu", "space_group": "P4/nmm", "property": "optical response and colour of a metal", "method": {"name": "r²SCAN", "program": "dft", "known_error": "In our tests on 21 metals, its reflectance near 633 nm missed the measured one by 4 percentage points in the median, but by 19 to 28 in copper, TiN and AuAl₂, and in an earlier test by 38 in VN."}, "notes": ["The spectrum is that of independent particles, without local fields or spin–orbit coupling. The free electrons' damping isn't calculated, but taken as 0.1 eV. The transitions between bands are smeared by 0.1 eV, and their lifetimes, which would smooth peaks and dips, are left out.", "A reflectance is a flat surface's at normal incidence, and the colour is that of its mirror reflection in daylight. They and ε are means over polarisations. The film is free-standing and has that mean ε, and the sunlight is AM1.5G. The sphere is far smaller than the wavelength, and a value for a range is a mean over photon energy.", "r²SCAN puts the filled d bands of Ag and Au too high, so any transitions from them begin too low, in a true metal by some tenths of an eV.", "The lowest plasmon is taken as the first energy at which ε₁ rises through zero with an ε₂ under 2, or under 5 if that zero is sharp. The strongest peak of energy loss can lie far higher. Over 8 eV ε₁ often grazes zero, so the plasmon can be many eV wide, and another zero could have counted. Its energy hasn't been tested against measurement."], "structure": {"origin_choice": 2, "cell": {"a": 2.853, "c": 12.903}, "sites": [["Nb", "2c", 0.25, 0.25, 0.0879], ["Ag", "2c", 0.25, 0.25, 0.4182], ["Au", "2c", 0.25, 0.25, 0.749]], "relaxed_in": "r²SCAN", "starting_structure": "a calculated one from the Alexandria database"}, "values": {"unscreened_plasma_energy_of_free_electrons_eV": 5.33, "least_unscreened_plasma_energy_over_polarisations_eV": 3.81, "polarisation_of_plasmon_and_onset": "across c", "lowest_plasmon_eV": 10.61, "interband_onset_eV": null, "reflectance_percent": {"450 nm": 59, "550 nm": 64, "633 nm": 65, "650 nm": 64}, "permittivity_at_633_nm": {"ε1": -7.0, "ε2": 23}, "interband_ε2": {"0.5 eV": 73, "0.75 eV": 58, "1 eV": 62, "1.25 eV": 44, "1.5 eV": 30, "2 eV": 23, "3 eV": 13, "5 eV": 6.9}, "plasmonic_quality_−ε1/ε2_at_633_nm": 0.31, "colour_CIELAB": {"L*": 84, "a*": 1, "b*": 4, "C*": 4}, "sunlight_absorbed_by_an_opaque_piece_percent": 31, "daylight_through_a_10_nm_film_percent": 22, "width_of_hyperbolic_range_eV": 0.0, "absorption_of_a_small_sphere_in_water_um2_per_um3": {"400 to 700 nm": 15, "700 to 1350 nm": 3.7}, "mean_interband_ε2_from_800_to_2500_nm": 53}, "ground_state": {"method": "r²SCAN", "program": "dft", "energy_above_hull_meV_per_atom": 22, "magnetic_order": "none"}, "notes_on_the_results": {"notes": ["The free electrons' plasma energy is 5.33 eV (5.9 across c and 3.8 along c). The plasmon is given for light polarised across c, where the crystal conducts best. With the transitions between bands, the lowest plasmon lies at 10.61 eV, where that polarisation's ε₁ rises through zero and ε₂, with the free electrons' part, is 2.0.", "Up to 8 eV, the mean ε₂ of the transitions between bands has a local peak of 11 at 4.2 eV. For light polarised across c, the ε₂ of the transitions between bands is already over 1 at 0.3 eV, the lowest energy that is looked at, so no onset is given. A clear window, in which it stays under 1 just above the plasmon, is looked for only where the plasmon lies under 5 eV.", "At 633 nm, by axis, ε is −3.2 + 27i across c and −15 + 15i along c. Depending on the polarisation, it reflects 61% across c and 72% along c, a contrast of 12 points by the unrounded values.", "Between 0.5 and 5 eV, a small sphere of it in water absorbs with its most prominent peak at 3.40 eV, where its cross-section for each volume is 44 μm² per μm³ and ε is −2.4 + 5.2i for the polarisation that absorbs most. By 5 eV that cross-section has risen further, to 82. The sphere's plasmon needs ε₁ near −3.5 and a small ε₂.", "From 3.65 eV to 4.33 eV, ε₁ is negative for one polarisation and positive for another, and that is the widest of several such stretches. But to count as hyperbolic it has to be larger in size than ε₂ in both, and no such range is 0.05 eV wide. Within that stretch it comes nearest at 4.07 eV, where ε is −4.1 + 12i across c and 3.7 + 10i along c.", "The remaining notes are on the crystal's structure and ground state.", "The crystal's relaxation began in space group Cmme with 6 atoms in the primitive cell, and ended within 0.03 Å of the higher symmetry of space group P4/nmm."]}, "run_times": {"this_property": ["r²SCAN single point with independent-particle optics (6 atoms, 576 k-points, 288-point k-mesh for the optics, 96 bands, k·p interpolation between the k-points): 66 s on 4 vCPUs (AMD EPYC)."]}}